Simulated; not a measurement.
{"formula": "Ba2LuOsO6", "space_group": "Fm-3m", "property": "refractive index and optical absorption", "method": {"name": "r²SCAN by independent particles, moved to HSE06's gap, without excitons, local fields, phonons or spin–orbit coupling", "program": "dft", "known_error": "We have no test on magnets, and in our tests on 54 other crystals with direct gaps over 1.2 eV, it missed the refractive index measured below the gap by 3% on average."}, "notes": ["Spin–orbit coupling, which is left out, may change the gap and this spectrum.", "r²SCAN puts lutetium's filled 4f level too high, so it may form the valence top here or mix into it, where a real crystal's doesn't.", "The onsets share the error of HSE06's gap. In our one test on a magnet of a 4d or 5d metal HSE06's gap was about 2 eV wider than the measured one, and in 44 magnetic insulators of 3d metals it missed by 0.7 eV on average.", "The remaining notes are on the crystal's structure and ground state.", "The magnetic orders were compared without spin–orbit coupling, which is strong on Os, and can change which is lowest.", "r²SCAN can choose the wrong magnetic order, or give one to a crystal that really has none."], "caution": "Some of these results are doubtful; see the notes after them.", "structure": {"cell": {"a": 8.3}, "sites": [["Ba", "8c", 0.25, 0.25, 0.25], ["Lu", "4a", 0, 0, 0], ["Os", "4b", 0.5, 0.5, 0.5], ["O", "24e", 0.2629, 0, 0]], "relaxed_in": "r²SCAN", "starting_structure": "a calculated one from the Alexandria database"}, "values": {"refractive_index_at_long_wavelengths": 2.24, "electronic_permittivity": 5.01, "refractive_index_at_589_nm": 2.4, "abbe_number": null, "onset_of_direct_absorption_at_1_per_μm_eV": 2.79, "onset_above_band_gap_eV": 0.89, "onset_of_direct_absorption_at_10_per_μm_eV": 2.88, "direct_absorption_at_589_nm_per_μm": 0, "efficiency_of_an_ideal_solar_cell_0.5_μm_thick_by_direct_absorption_percent": 6.4}, "ground_state": {"method": "r²SCAN", "program": "dft", "energy_above_hull_meV_per_atom": 0, "magnetic_order": "antiferromagnetic"}, "notes_on_the_results": {"notes": ["Every transition is moved up by 1.19 eV, which makes the least direct gap 2.15 eV, as in HSE06. The band gap in HSE06 is 1.90 eV, and without phonons nothing is absorbed between the two.", "The transition across r²SCAN's least direct gap is weak: its Kane energy 2|p|²/m is 0.03 eV, as a mean over polarisations. That is summed over the 2 transitions within about 0.03 eV of the lowest. The first transition at that point whose mean Kane energy is 1 eV or more lies 1.61 eV higher.", "Direct absorption that is under 1 per μm, but can still matter in a thick piece, begins at the least direct gap of 2.15 eV.", "The polarisations' onsets lie close together: their spread, from where one reaches 1 per μm to where all do, is 0.06 eV.", "Up to 9 eV, the mean ε₂, smoothed by 0.1 eV, has peaks of 6.8 at 3.0 eV, 6.9 at 5.1 eV, 1.7 at 6.0 eV and 5.9 at 8.6 eV.", "The mean index rises by 0.2362 from 656 to 486 nm, for an Abbe number of 5.9, which doesn't count, since the crystal absorbs at or near those wavelengths.", "Sunlight (AM1.5G) offers 17.0 mA/cm² above the band gap of 1.90 eV, of which a film 500 nm thick on a mirror, with no reflection at its front, absorbs 4.4 by direct transitions. With only the radiative loss of a perfect absorber with that gap, a film's efficiency would be 6.4%. That is as uncertain as the absorption near the edge.", "The shift exceeds the gap that it corrects, so the strength of the absorption near the edge is uncertain. Where that absorption is strong, the index is uncertain too, even at long wavelengths. In a magnet one shift for all transitions is crude, and those within an ion's own shell, which colour many such crystals, are missing. Its magnetic order, with its orbitals, has less symmetry than the given structure, and so adds to any difference between polarisations. Domains, or warmth, would average that part out. If p, d or f levels of Os form a band edge, spin–orbit coupling mixes them, which can brighten a weak or forbidden transition, though not one that parity forbids.", "The order of its spins splits polarisations that the given structure makes alike, so the spread of the onsets is unsure, and the birefringence may owe something to that order.", "The remaining notes are on the crystal's structure and ground state.", "Without a U, the gap in r²SCAN of a compound with moments on an open d shell can be several times too narrow."]}, "run_times": {"this_property": ["HSE06 single point (20 atoms, 32 k-points, spin-polarised): 29 s on 16 vCPUs (AMD EPYC).", "r²SCAN single point with independent-particle optics (20 atoms, 150 k-points, 75-point k-mesh for the optics, 198 bands, k·p interpolation between the k-points, spin-polarised): 54 s on 16 vCPUs (AMD EPYC).", "r²SCAN single point with independent-particle optics (20 atoms, 150 k-points, 1 k-point for the optics, 67 empty bands, spin-polarised): 35 s on 16 vCPUs (AMD EPYC).", "Together these used 31 vCPU-minutes."]}}